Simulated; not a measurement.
{"formula": "Mg2CuAuSb2", "space_group": "Pm", "property": "relaxed structure and formation energy", "method": {"name": "r²SCAN", "program": "dft", "known_error": "On compounds other than oxides and halides in our tests, it missed measured formation enthalpies by 0.06 eV per atom and volumes by 1.6% on average. Its competing phases and elements may have used any of our builds. Put on one zero, their energies agreed within 0.13 meV per atom in nine of ten, but about one magnetic run in fifty ended in another state."}, "notes": ["A learned potential took the relaxation's first steps, and DFT finished it. No distortion of lower symmetry was looked for, except any that an order of spins or orbitals brings, so the crystal may be unstable against one.", "The values with spin–orbit coupling rest on a further run, with no atom moved. All the others leave it out.", "The hull is built from a list of measured and predicted phases of these elements, in the same method. Most of those were relaxed by a learned potential and then loosely by DFT, which in a few left the potential's cell as it was.", "In our tests the cohesive energies of 22 transition metals missed by 0.4 eV per atom on average, and a compound carries its elements' errors in proportion.", "The states at the Fermi level are averaged over about 0.1 eV.", "A label such as Mg1 counts that element's sites, in the structure's order.", "Our list of phases has no other structure of this formula, so none was compared."], "structure": {"cell": {"a": 7.764, "b": 4.484, "c": 14.864, "beta": 100.05}, "sites": [["Mg", "1a", 0, 0, 0], ["Mg", "1a", 0.2475, 0, 0.7532], ["Mg", "1a", 0.4956, 0, 0.5017], ["Mg", "1a", 0.7477, 0, 0.2458], ["Mg", "1b", 0.2439, 0.5, 0.2452], ["Mg", "1b", 0.4964, 0.5, 0], ["Mg", "1b", 0.7484, 0.5, 0.7521], ["Mg", "1b", 0.9958, 0.5, 0.5009], ["Cu", "1a", 0.1828, 0, 0.5644], ["Cu", "1a", 0.6859, 0, 0.0601], ["Cu", "1a", 0.9359, 0, 0.8146], ["Cu", "1b", 0.1826, 0.5, 0.059], ["Au", "1a", 0.4319, 0, 0.3091], ["Au", "1b", 0.4333, 0.5, 0.8136], ["Au", "1b", 0.6847, 0.5, 0.5649], ["Au", "1b", 0.9357, 0.5, 0.3105], ["Sb", "1a", 0.1246, 0, 0.3831], ["Sb", "1a", 0.3698, 0, 0.1155], ["Sb", "1a", 0.6369, 0, 0.879], ["Sb", "1a", 0.8873, 0, 0.6328], ["Sb", "1b", 0.1091, 0.5, 0.877], ["Sb", "1b", 0.3565, 0.5, 0.6215], ["Sb", "1b", 0.6217, 0.5, 0.3743], ["Sb", "1b", 0.8698, 0.5, 0.117]], "relaxed_in": "r²SCAN", "before_relaxation": {"source": "a calculated one from the Open Quantum Materials Database", "space_group": "Pm", "cell": {"a": 7.835, "b": 4.522, "c": 15, "beta": 100.02}, "sites": [["Mg", "1a", 0, 0, 0], ["Mg", "1a", 0.248, 0, 0.753], ["Mg", "1a", 0.4969, 0, 0.5021], ["Mg", "1a", 0.7478, 0, 0.2456], ["Mg", "1b", 0.2444, 0.5, 0.2454], ["Mg", "1b", 0.4963, 0.5, 0.0001], ["Mg", "1b", 0.7494, 0.5, 0.7524], ["Mg", "1b", 0.9974, 0.5, 0.5011], ["Cu", "1a", 0.1842, 0, 0.564], ["Cu", "1a", 0.6858, 0, 0.0608], ["Cu", "1a", 0.9367, 0, 0.8144], ["Cu", "1b", 0.1829, 0.5, 0.0598], ["Au", "1a", 0.4324, 0, 0.3096], ["Au", "1b", 0.4336, 0.5, 0.8135], ["Au", "1b", 0.6863, 0.5, 0.5648], ["Au", "1b", 0.9362, 0.5, 0.3105], ["Sb", "1a", 0.1253, 0, 0.3832], ["Sb", "1a", 0.3698, 0, 0.1159], ["Sb", "1a", 0.6376, 0, 0.8792], ["Sb", "1a", 0.8889, 0, 0.6326], ["Sb", "1b", 0.1095, 0.5, 0.8772], ["Sb", "1b", 0.3577, 0.5, 0.6212], ["Sb", "1b", 0.6226, 0.5, 0.3746], ["Sb", "1b", 0.8698, 0.5, 0.1169]]}}, "values": {"formation_energy_eV_per_atom": -0.405, "energy_above_hull_meV_per_atom": 4, "cohesive_energy_eV_per_atom": 3.04, "band_gap_eV": 0.0, "states_at_fermi_level_per_eV_per_atom": 0.09, "unenhanced_sommerfeld_coefficient_mJ_per_K2_per_mol_of_atoms": 0.2, "density_g_per_cm3": 7.2, "volume_Å3_per_atom": 21.23, "magnetic_order": "none", "formation_energy_with_spin_orbit_eV_per_atom": -0.413, "band_gap_with_spin_orbit_eV": 0.0, "states_at_fermi_level_with_spin_orbit_per_eV_per_atom": 0.09, "dimensions_of_bonding": 3, "is_polar": true, "nearest_neighbours_Å": {"Cu–Sb": 2.65, "Mg–Cu": 2.71, "Mg–Au": 2.73, "Au–Sb": 2.76}, "neighbours": {"Mg1": "4 Cu (1 at 2.71, 2 at 2.72 and 1 at 2.74 Å) and 6 Sb at 3.07 to 3.11 Å", "Mg2, Mg7 and Mg8": "2 Cu at 2.73 to 2.76 Å, 2 Au at 2.73 to 2.79 Å and 6 Sb at 3.05 to 3.31 Å", "Mg3, Mg4 and Mg5": "1 Cu at 2.72 to 2.75 Å, 3 Au at 2.73 to 2.82 Å and 6 Sb at 3.10 to 3.31 Å", "Mg6": "1 Au at 2.73 Å, 3 Cu (1 at 2.73 and 2 at 2.74 Å) and 6 Sb at 3.09 to 3.24 Å", "Cu1 and Cu3": "4 Sb at 2.65 to 2.69 Å and 4 Mg at 2.71 to 2.76 Å", "Cu2 and Cu4": "4 Sb at 2.65 to 2.72 Å and 4 Mg at 2.72 to 2.74 Å", "Au1 and Au4": "4 Mg at 2.73 to 2.82 Å and 4 Sb at 2.76 to 2.83 Å", "Au2 and Au3": "4 Mg at 2.73 to 2.76 Å and 4 Sb at 2.79 to 2.84 Å", "Sb1": "1 Cu at 2.65 Å, 3 Au (2 at 2.79 and 1 at 2.80 Å) and 6 Mg at 3.10 to 3.28 Å", "Sb2 and Sb8": "3 Cu at 2.71 to 2.72 Å, 1 Au at 2.83 Å and 6 Mg at 3.08 to 3.22 Å", "Sb3, Sb4 and Sb6": "2 Cu at 2.65 to 2.68 Å, 2 Au at 2.81 to 2.82 Å and 6 Mg at 3.05 to 3.31 Å", "Sb5": "3 Cu (1 at 2.67 and 2 at 2.69 Å), 1 Au at 2.84 Å and 6 Mg at 3.08 to 3.24 Å", "Sb7": "4 Au (2 at 2.76, 1 at 2.77 and 1 at 2.79 Å) and 6 Mg (1 at 3.17, 2 at 3.20 and 3 at 3.21 Å)"}, "lowest_mixture_of_other_formulas": [{"formula": "MgAuSb", "space_group": "F-43m", "share_of_atoms": 0.5, "formation_energy_eV_per_atom": -0.482, "structure_is_by_analogy": true}, {"formula": "MgCuSb", "space_group": "F-43m", "share_of_atoms": 0.5, "formation_energy_eV_per_atom": -0.337, "structure_is_from": "the Materials Project"}], "energy_above_that_mixture_meV_per_atom": 4}, "notes_on_the_results": {"notes": ["The formation energy is relative to hcp Mg, fcc Cu, fcc Au and rhombohedral Sb.", "No lower state came from starting with parallel spins."]}, "run_times": {"relaxation_and_ground_state": ["The learned potential PET-MAD, first guess at the structure, which DFT may not use (24 atoms): 11 s on 4 vCPUs (AMD EPYC).", "r²SCAN single point (24 atoms, 18 k-points, spin-polarised): 40 s on 4 vCPUs (AMD EPYC).", "r²SCAN single point, 4 runs (24 atoms): from 27 s (70 k-points, light settings) to 77 s (210 k-points) on 16 vCPUs, summing to 3.2 min.", "r²SCAN relaxation (24 atoms, 84 k-points, 4 steps): 29 s on 16 vCPUs (AMD EPYC).", "r²SCAN single point with band energies (24 atoms, 100 k-points, bands at 146 k-points): 2.5 min on 16 vCPUs (Intel Xeon).", "r²SCAN single point with density of states (24 atoms, 40 k-points, 320-point k-mesh for the density of states): 28 s on 16 vCPUs (AMD EPYC).", "r²SCAN+SOC single point with density of states (24 atoms, 40 k-points, 320-point k-mesh for the density of states): 3.7 min on 16 vCPUs (Intel Xeon).", "Together these used 2.8 vCPU-hours."]}}